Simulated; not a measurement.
{"formula": "TiRu7O16", "space_group": "Immm", "property": "vacancy", "of": {"defect": "Ti vacancy", "charge": 0}, "method": {"name": "r²SCAN supercell, relaxed in a fixed cell", "program": "dft", "known_error": "In 25 pure metals the vacancy's energy was 0.3 eV from the measured one on average and up to 1.1 eV off; no alloy or metallic compound was checked, and of magnetic compounds only two oxides, whose O vacancies were 0.3 and 0.9 eV too high."}, "notes": ["It is in a ferrimagnetic supercell of 96 atoms that repeats every 9.1 Å.", "In the compound the chemical potential of Ti is at most its element's, and wherever it is lower, the vacancy costs less by as much.", "The remaining notes are on the crystal's structure and ground state.", "Without a U, r²SCAN can turn an insulating oxide or halide with moments into a metal.", "r²SCAN can give a metal moments that are too large, or that the real one lacks, and can choose the wrong order."], "caution": "The crystal's structure or ground state is in some doubt; see the notes after the results.", "values": {"formation_energy_with_its_atom_put_in_its_element_eV": 9.25, "the_same_with_no_atom_moved_eV": 11.75, "element_as": "ω-Ti (space group P6/mmm, lower in r²SCAN than its usual form)", "change_of_net_moment_muB": -0.4}, "structure": {"cell": {"a": 6.401, "b": 6.406, "c": 12.325}, "sites": [["Ti", "2a", 0, 0, 0], ["Ru", "2c", 0.5, 0.5, 0], ["Ru", "4i", 0, 0, 0.2483], ["Ru", "4j", 0.5, 0, 0.126], ["Ru", "4j", 0.5, 0, 0.3744], ["O", "4e", 0.3061, 0, 0], ["O", "4f", 0.1958, 0.5, 0], ["O", "8l", 0, 0.1962, 0.374], ["O", "8l", 0, 0.1973, 0.1222], ["O", "8m", 0.3018, 0, 0.2499]], "relaxed_in": "r²SCAN", "starting_structure": "an ordered model of a disordered alloy, made by putting other elements into a structure from the Materials Project or the Crystallography Open Database and relaxing it with the learned potential PET-OMat"}, "ground_state": {"method": "r²SCAN", "program": "dft", "energy_above_hull_meV_per_atom": 22, "magnetic_order": "ferrimagnetic"}, "notes_on_the_results": {"notes": ["Relaxing moves the nearest atoms: 6 O by 0.13 to 0.24 Å outwards.", "A learned potential (PET-OMat) gave DFT its first guess, and found no other low minimum by pushing the atoms around this vacancy.", "The remaining notes are on the crystal's structure and ground state.", "The ground state leaves out spin–orbit coupling, which is strong on Ru, and can change or remove the moments, and with them the order and any gap."]}, "run_times": {"this_property": ["The learned potential PET-OMat, relaxations of a supercell with a vacancy (95 atoms, 1 defect position): 58 s on 16 vCPUs (AMD EPYC).", "r²SCAN relaxation in a fixed cell, 2 runs (3×3×3 k-mesh, spin-polarised, 5 steps): 79 s (95 atoms) and 98 s (96 atoms) on 16 vCPUs (AMD EPYC).", "r²SCAN single point, 4 runs (spin-polarised): from 15 s (24 atoms, 108 k-points) to 3.9 min (95 atoms, 150 k-points) on 16 vCPUs (AMD EPYC), summing to 5.8 min.", "Together these used 2.6 vCPU-hours.", "Its runs, timed or not, include those on the perfect crystal, but not any shared ones behind its element's energy."]}}